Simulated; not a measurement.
{"formula": "Cs2OsI2Cl4", "space_group": "I4/mmm", "property": "magnetic ground state among collinear orders", "method": {"name": "r²SCAN+rVV10", "program": "dft", "known_error": "On insulators without a U in our tests, it told rightly whether a magnet has a net moment or is an antiferromagnet in 124 of 135, missed measured ordered moments by 0.4 μB on average, and gave an order to 9 of 22 that really have none. Its competing phases and elements may have used any of our builds. Put on one zero, their energies agreed within 0.13 meV per atom in nine of ten, but about one magnetic run in fifty ended in another state."}, "notes": ["The moments are spins alone, and a site's is that within a sphere whose radius is about 0.4 of its atom's shortest bond. That holds only a third to three quarters of a 4d or 5d ion's spin.", "The values with spin–orbit coupling rest on a further run, with no atom moved and the spins started along c. All the others leave it out.", "Without a U, the gap in r²SCAN+rVV10 of a compound with moments on an open d shell can be several times too narrow.", "The magnetic orders were compared without spin–orbit coupling, which is strong on Os, and can change which is lowest."], "caution": "Some of these results are doubtful; see the notes after them.", "structure": {"cell": {"a": 7.795, "c": 9.714}, "sites": [["Cs", "4d", 0, 0.5, 0.25], ["Os", "2a", 0, 0, 0], ["I", "4e", 0, 0, 0.2785], ["Cl", "8h", 0.2126, 0.2126, 0]], "relaxed_in": "r²SCAN+rVV10", "starting_structure": "a calculated one from the Alexandria database"}, "values": {"magnetic_order": "antiferromagnetic", "kind_of_order_is_decided_in_this_method": false, "net_moment_μB_per_formula_unit": 0.0, "site_moments_μB": {"Os": [1.2, -1.2], "Cl": [0.05, -0.05]}, "with_spin_orbit": {"sizes_of_spin_moments_μB": {"Os": 1.08}}, "without_it_on_the_same_k_points": {"sizes_of_spin_moments_μB": {"Os": 1.2}}, "list_of_orders": [{"order": "the ground state's order (spins opposed in half of the Os–Os pairs at 7.35 Å)", "energy_meV_per_magnetic_atom": -0.2}, {"order": "parallel spins", "energy_meV_per_magnetic_atom": 0}, {"order": "spins opposed in all of the Os–Os pairs at 7.35 Å", "energy_meV_per_magnetic_atom": 0.3}]}, "ground_state": {"method": "r²SCAN+rVV10", "program": "dft", "energy_above_hull_meV_per_atom": 28}, "notes_on_the_results": {"notes": ["By their coarse meshes of k-points, the list's energies can be several meV off.", "The magnetic order is undecided, since the lowest states are too close to rank with confidence. One of them has a net moment of 2.0 μB per formula unit, and the values are for another. Spins are opposed in half of the Os–Os pairs at 7.35 Å and in all at 7.80 Å. The spins form alternating (110) layers, 5.5 Å apart. With its spins parallel, the net moment is 2.00 μB per formula unit, which counts the spin outside the spheres too. The spins lie 7.3 Å or more apart and hardly couple, so they would be paramagnetic at all but the lowest temperatures.", "This is the lowest state found from 13 collinear starts. The list's distances and energies, per Os, are from rougher runs with fewer k-points, on one structure close to the final one. With the two compared states relaxed and with the full k-points, this state lies 0.6 meV per Os below parallel spins.", "The starting structure's symmetry leaves electrons in a partly filled degenerate level, so strains that split it were tried too, and led to this state. Parallel spins weren't found with the same distortion, so the small difference between the two may hold more than a coupling of the spins.", "A distortion to a lower symmetry strains the crystal by up to 0.3%, which is averaged out in the structure that is given.", "By the formula's charges, its Os has four 5d electrons, and in an octahedron spin–orbit coupling usually leaves such an ion with no moment (J = 0). So the real crystal may well have no moments on Os, and no order of them. In our tests K₂OsBr₆ and Ba₂YIrO₆ kept their moments even with the coupling, though both are really non-magnetic (Warzanowski et al., doi:10.1103/PhysRevB.108.125120, 2023; and Hammerath et al., arXiv:1707.06027, 2017)."]}}